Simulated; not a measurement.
{"formula": "NpCo2Ge2", "space_group": "I4/mmm", "property": "altermagnetism and spin splitting", "method": {"name": "r²SCAN", "program": "dft", "known_error": "Its classing of a given order agreed with a second analysis for all 137 antiferromagnets in our tests, so it is as sure as the calculated order and structure."}, "notes": ["The values leave out spin–orbit coupling.", "The remaining notes are on the crystal's structure and ground state.", "A partly filled 5f shell has several states in r²SCAN, and a calculation can end in one that is up to 0.1 eV per atom above the lowest, with another gap and another ranking of the magnetic orders. In our tests, r²SCAN's volumes for metals with moments on uranium, plutonium or americium ran from 6% too small to 15% too large.", "The moments on neptunium are the spins alone, without the orbital moment, which opposes the spin and is usually as large or larger. The real moments on neptunium, and their order, may be quite different, and in many such metals they vanish.", "DFT can miss strong correlation in the 5f bands of neptunium, so the real states at the Fermi level may be quite different.", "r²SCAN can give a metal moments that are too large, or that the real one lacks, and can choose the wrong order."], "caution": "The crystal's structure or ground state is in some doubt; see the notes after the results.", "values": {"is_altermagnet": false, "largest_spin_moment_within_a_sphere_μB": 3.63}, "structure": {"cell": {"a": 4.082, "c": 9.753}, "sites": [["Np", "2a", 0, 0, 0], ["Co", "4d", 0, 0.5, 0.25], ["Ge", "4e", 0, 0, 0.3682]], "relaxed_in": "r²SCAN", "starting_structure": "a calculated one from the Materials Project"}, "ground_state": {"method": "r²SCAN", "program": "dft", "energy_above_hull_meV_per_atom": 0, "magnetic_order": "antiferromagnetic"}, "notes_on_the_results": {"notes": ["In the calculated order, spins are opposed in half of the Co–Co pairs at 2.89 Å and in half of the Co–Np pairs at 3.18 Å. The real crystal's pattern can be another.", "It isn't an altermagnet, since a translation takes one spin's atoms to the other's, which makes the two spins' bands the same at every k-point. None of the orders that were searched is one.", "The remaining notes are on the crystal's structure and ground state.", "In its magnetic order, a distortion strains the crystal by up to 1.6% and shifts atoms by up to 0.02 Å, which is averaged out in the structure that is given."]}}